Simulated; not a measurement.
{"title": "CF₄ breaking its C–F bond, on bare monoclinic HfO₂(-111)", "sort": "an etchant's dissociation", "process": "chemical etching, by neutral molecules or atoms in a vacuum, with no ions, light or solvent", "equation": "the surface + CF₄(g) → CF₃ (on 1 O) + F (on 1 Hf)", "notation": "A star marks an atom that is bound to the rest of the solid, a dot a dangling bond, and (g) one molecule or atom in the gas.", "surface": "bare monoclinic HfO₂(-111).", "molecules": ["CF₄, carbon tetrafluoride"], "series": [{"series": "A molecule breaks one of its bonds on a bare surface (the surface: bare monoclinic HfO₂(-111))", "what_changes": "the etchant", "here": "CF₄"}, {"series": "A molecule breaks one of its bonds on a bare surface (the etchant: CF₄)", "what_changes": "the surface and its site", "here": "bare monoclinic HfO₂(-111)"}], "method": {"slab": "The slab was cut from the bulk crystal, with 3 trilayers, of which the lowest is held. Its back is bare and relaxed. For this record DFT relaxed all but the 36 held atoms of the slab's 108 (Hf₃₆O₇₂), in a periodic cell of 11.87 by 12.09 Å at 114° (1.31 nm²) that is 25 Å high.", "dft": "Plane-wave PAW DFT, with a cutoff of 570 eV (around which the plane waves fade out), the Γ point alone, Gaussian smearing of 0.01 eV and a dipole correction. Each gas is one molecule in a box, at the same cutoff. Structures were converged on r²SCAN+rVV10's own forces, to 0.03 eV/Å unless a doubt says otherwise, by our optimiser, in which a learned potential only chooses the next point. Each energy is then a single point with a search for lower electronic states, magnetic ones included. The values in HSE06-D3(BJ), rev-vdW-DF2, RPBE and ωB97M-V are such single points on r²SCAN+rVV10's structures, and not those methods' own minima or saddles. RPBE has no dispersion term, so can put a state that dispersion binds, as it does a large adsorbed molecule, far too high.", "search": "Paths were searched with the potential PET-MAD (PET-MAD-S 1.6, learned from r²SCAN without spin), with D3(BJ) added. From 15 choices of reacting atoms it relaxed 138 poses with the bonds half made, tried to climb from 19 of them to saddles, and drove the bonds from 10 other starts, and found 12 paths, repeats included. 4 of the lowest paths were then tried in DFT. The record gives one that runs downhill from the gas if there is one, and otherwise the lowest, preferring those without side reactions. Each saddle has a negative curvature in DFT, and was followed down on both sides. A lower path, or another reaction altogether, may exist. Any barrier between the gas and the path's start wasn't searched for in DFT. Beside those counts, a second search from 39 new starts, with another learned potential, offered DFT no further path. The lowest product was sought from poses of the whole gas, and then by 663 relaxations in another learned potential, with the fragments set down at random sites or as in like cases' products. DFT relaxed 5 of the forms that those searches gave. The times that are listed leave out those searches' runs on the potentials.", "zero_point_terms": "They are harmonic, from the vibrations of 13 atoms at and around the reacting bonds, with all the others held.", "warnings": "The optimiser's points go through the program's interface for dynamics, which can warn of a trajectory's energy whenever the search jumps to an unrelated structure. A real change of electronic state at a given structure shows against its single point, and is then listed as a doubt."}, "known_errors": ["This sort of step hasn't been checked against measurements. Where 17 saddles from the same search were set against experiments, mostly for small molecules on silicon and metals, r²SCAN+rVV10's energy from the gas was off by 0.38 eV on average (70% of their mean size), and too low in 16.", "In a random 44 steps with a whole barrier, a harder search from another seed moved that by a mean 0.04 eV (3%), and lowered no highest saddle by over 0.05 eV, but in two it found only a barrier 0.3 or 0.5 eV (5 or 48%) higher. Of eight with a partial or stray path, it lowered one by 1.05 eV (75% of those barriers' mean). Of 11 with no barrier, it gave a saddle in one. ", "Energies are electronic ones, extrapolated to no smearing, with no zero-point, thermal or entropy terms and no spin–orbit coupling. They hold for this slab and coverage, and the slab's size wasn't varied for this case.", "The usual search tries only some starts, at nearby pairs of sites, so for a dissociation it can miss a much easier route, such as an attack from another side or by a farther atom."], "reacting_bonds": {"mechanism_searched": "One C–F bond parts. The halves were drawn towards open atoms of the surface, but are free to end anywhere, or to part further.", "site_and_mechanism": "with F drawn to Hf and C to O", "bonds_to_break": ["F110–C109"], "pairs_that_the_search_drew_together": ["Hf97–F110", "O107–C109"]}, "outcome": "One saddle was found on the path. The lowest product found with no other bond of the gas parted is CF₃ (on 1 Hf and 1 O) + F (on 2 Hf).", "values": [{"quantity": "barrier", "definition": "The energy of the saddle less that of the adsorbed complex. The path itself starts 0.12 eV above the latter, and no barrier between those two was calculated.", "eV": {"r²SCAN+rVV10": 2.0, "HSE06-D3(BJ)": 2.26, "rev-vdW-DF2": 1.84, "RPBE": 1.98, "ωB97M-V": 2.27}, "agreement": "The slab's 4 methods with dispersion span 0.43 eV, or 21% of r²SCAN+rVV10's value.", "zero_point_term_to_add_eV": {"r²SCAN+rVV10": -0.05}}, {"quantity": "saddle's energy from the gas", "definition": "The energy of the saddle less that of the reactants apart. It's negative where the saddle lies below the gas's level.", "eV": {"r²SCAN+rVV10": 1.57, "HSE06-D3(BJ)": 1.98, "rev-vdW-DF2": 1.58, "RPBE": 2.26, "ωB97M-V": 1.85}, "agreement": "The slab's 4 methods with dispersion agree on the sign, and span 0.41 eV, or 26% of r²SCAN+rVV10's value. RPBE, without dispersion, has the same sign as r²SCAN+rVV10.", "zero_point_term_to_add_eV": {"r²SCAN+rVV10": -0.03}}, {"quantity": "reverse barrier", "definition": "The energy of the saddle less that of the path's end.", "eV": {"r²SCAN+rVV10": 3.79, "HSE06-D3(BJ)": 4.04, "rev-vdW-DF2": 3.48, "RPBE": 3.33, "ωB97M-V": 4.09}, "agreement": "The slab's 4 methods with dispersion span 0.61 eV, or 16% of r²SCAN+rVV10's value.", "zero_point_term_to_add_eV": {"r²SCAN+rVV10": -0.06}}, {"quantity": "largest rise", "definition": "Each method's own largest rise from one state to a later one, between the reactants and the products, among the states that it calculated. In r²SCAN+rVV10 it's from the adsorbed complex to the saddle.", "eV": {"r²SCAN+rVV10": 2.0, "HSE06-D3(BJ)": 2.26, "rev-vdW-DF2": 1.84, "RPBE": 2.26, "ωB97M-V": 2.27}, "agreement": "The slab's 4 methods with dispersion span 0.43 eV, or 21% of r²SCAN+rVV10's value.", "zero_point_term_to_add_eV": {"r²SCAN+rVV10": -0.05}}, {"quantity": "adsorption energy", "definition": "The energy of the adsorbed complex less that of the reactants apart. It's negative where the gas binds, before it reacts. Only places near the reacting sites were searched.", "eV": {"r²SCAN+rVV10": -0.43, "HSE06-D3(BJ)": -0.28, "rev-vdW-DF2": -0.25, "RPBE": 0.28, "ωB97M-V": -0.42}, "agreement": "The slab's 4 methods with dispersion agree on the sign, and span 0.18 eV, or 42% of r²SCAN+rVV10's value. RPBE, without dispersion, has the opposite sign to r²SCAN+rVV10.", "zero_point_term_to_add_eV": {"r²SCAN+rVV10": 0.02}}, {"quantity": "reaction energy", "definition": "The energy of the path's end less that of the reactants apart. It's negative where the step releases energy. The product is the minimum in which this path ends, and may not be the lowest.", "eV": {"r²SCAN+rVV10": -2.22, "HSE06-D3(BJ)": -2.07, "rev-vdW-DF2": -1.89, "RPBE": -1.07, "ωB97M-V": -2.24}, "agreement": "The slab's 4 methods with dispersion agree on the sign, and span 0.35 eV, or 16% of r²SCAN+rVV10's value. RPBE, without dispersion, has the same sign as r²SCAN+rVV10.", "zero_point_term_to_add_eV": {"r²SCAN+rVV10": 0.03}}, {"quantity": "reaction energy to the lowest product found", "definition": "The energy of the same bond's splitting, to the lowest product of a separate search over sites and conformers, which a learned potential proposed and DFT relaxed. No path to that product was calculated. This case's series take this value. In it C109 is bonded to O107, F113, F111 and F112; F110 is bonded to Hf90 and Hf97.", "eV": {"r²SCAN+rVV10": -2.68, "HSE06-D3(BJ)": -2.42, "rev-vdW-DF2": -2.33, "RPBE": -1.39, "ωB97M-V": -2.74}, "agreement": "The slab's 4 methods with dispersion agree on the sign, and span 0.41 eV, or 15% of r²SCAN+rVV10's value. RPBE, without dispersion, has the same sign as r²SCAN+rVV10."}], "rate_constants": {"about": "log₁₀ of rates in s⁻¹ over one saddle at one site, by harmonic transition-state theory. Each takes its method's energies, and r²SCAN+rVV10's quantum vibrations of the atoms that the zero-point terms cover, with those under 50 cm⁻¹ raised to that. The spread is that of the methods with dispersion. It isn't the whole error, since tunnelling, other paths, anharmonic motion and the other atoms' entropy are left out. None is given where a barrier is too low for the theory, or from a molecule that the method binds by under 3kT. They haven't been checked against measurements, and aren't rates of growth or etching.", "tables": [{"of": "From the gas over the saddle. It's for a free site and an ideal gas at 1 Torr, and holds while adsorbed molecules mostly desorb again. None is given where they would mostly fill the site.", "rates": [{"celsius": 25, "log10_per_second": {"r²SCAN+rVV10": -24.9, "HSE06-D3(BJ)": -31.8, "rev-vdW-DF2": -25.1, "RPBE": -36.6, "ωB97M-V": -29.6}, "spread_in_decades": 6.9}, {"celsius": 250, "log10_per_second": {"r²SCAN+rVV10": -13.3, "HSE06-D3(BJ)": -17.2, "rev-vdW-DF2": -13.4, "RPBE": -19.9, "ωB97M-V": -16.0}, "spread_in_decades": 3.9}, {"celsius": 600, "log10_per_second": {"r²SCAN+rVV10": -6.9, "HSE06-D3(BJ)": -9.2, "rev-vdW-DF2": -6.9, "RPBE": -10.9, "ωB97M-V": -8.5}, "spread_in_decades": 2.3}]}, {"of": "From the adsorbed complex over the saddle. The molecule can desorb instead, so this doesn't rank gases by how readily they react.", "rates": [{"celsius": 25, "log10_per_second": {"r²SCAN+rVV10": -21.0, "HSE06-D3(BJ)": -25.3, "rev-vdW-DF2": -18.2, "RPBE": null, "ωB97M-V": -25.5}, "spread_in_decades": 7.3}, {"celsius": 250, "log10_per_second": {"r²SCAN+rVV10": -6.7, "HSE06-D3(BJ)": -9.2, "rev-vdW-DF2": -5.1, "RPBE": null, "ωB97M-V": -9.2}, "spread_in_decades": 4.1}, {"celsius": 600, "log10_per_second": {"r²SCAN+rVV10": 0.9, "HSE06-D3(BJ)": -0.5, "rev-vdW-DF2": 1.9, "RPBE": null, "ωB97M-V": -0.6}, "spread_in_decades": 2.5}]}, {"of": "Backwards from the path's end over the saddle.", "rates": [{"celsius": 25, "log10_per_second": {"r²SCAN+rVV10": -50.4, "HSE06-D3(BJ)": -54.6, "rev-vdW-DF2": -45.0, "RPBE": -42.5, "ωB97M-V": -55.3}, "spread_in_decades": 10.3}, {"celsius": 250, "log10_per_second": {"r²SCAN+rVV10": -23.0, "HSE06-D3(BJ)": -25.4, "rev-vdW-DF2": -20.0, "RPBE": -18.5, "ωB97M-V": -25.8}, "spread_in_decades": 5.8}, {"celsius": 600, "log10_per_second": {"r²SCAN+rVV10": -8.4, "HSE06-D3(BJ)": -9.9, "rev-vdW-DF2": -6.6, "RPBE": -5.8, "ωB97M-V": -10.1}, "spread_in_decades": 3.5}]}]}, "states": {"about": "All of these are r²SCAN+rVV10's, unless a key names another method. An atom's number is its place in the cell, and a bonded neighbour is any atom within about 1.3 times the sum of the covalent radii, which at a saddle can be a mere contact. Energies count from the surface before the step, with any arriving gas far away. An imaginary wavenumber is from DFT's curvature along a direction that the optimiser's model gave, so its size is a lower limit. Stiff vibrations are the harmonic ones above 1300 cm⁻¹, of the atoms around the reacting bonds alone. A slab's gap and edges are those of the whole thin slab at its k-points, surface states and underside included, so they aren't the material's own. Where a molecule has no bound empty level, its LUMO is a state of its box. The dipole is the whole cell's, and is positive where its positive end is on top.", "in_order": [{"state": "the surface before the step", "is": "a minimum", "bonded_neighbours_Å": {"Hf97": "O107 1.97, O73 1.99, O94 2.11, O76 2.24, O100 2.26, O103 2.26", "O107": "Hf83 1.97, Hf97 1.97"}, "bader_charges_e": {"Hf97": 2.69, "O107": -1.25}, "gap_eV": {"r²SCAN+rVV10": 4.56, "HSE06-D3(BJ)": 5.67}, "band_edges_from_the_vacuum_eV": {"r²SCAN+rVV10": {"highest_filled": -6.86, "lowest_empty": -2.3}, "HSE06-D3(BJ)": {"highest_filled": -7.54, "lowest_empty": -1.87}}, "dipole_e_Å": 0.0}, {"state": "the arriving gas", "is": "a molecule of CF₄", "lengths_Å": {"F110–C109": 1.32}, "bonded_neighbours_Å": {"C109": "F111 1.32, F110 1.32, F113 1.32, F112 1.32", "F110": "C109 1.32"}, "bader_charges_e": {"C109": 2.66, "F110": -0.66}, "homo_lumo_gap_eV": {"r²SCAN+rVV10": 10.81, "HSE06-D3(BJ)": 11.9}}, {"state": "the adsorbed complex", "is": "a minimum off the path, the lowest that was found with the gas whole, which may lie at another site", "energy_eV": -0.43, "lengths_Å": {"F110–C109": 1.33, "F113–Hf92": 2.63, "F110–Hf90": 2.91}, "bonded_neighbours_Å": {"Hf90": "O95 2.05, O69 2.09, O76 2.11, O81 2.11, O100 2.11, O85 2.13", "Hf92": "O71 2.01, O104 2.08, O85 2.10, O95 2.15, O80 2.22, O102 2.23, F113 2.63", "C109": "F111 1.31, F112 1.31, F110 1.33, F113 1.34", "F110": "C109 1.33", "F113": "C109 1.34, Hf92 2.63"}, "bader_charges_e": {"Hf90": 2.69, "Hf92": 2.71, "C109": 2.66, "F110": -0.68, "F113": -0.68, "sum over the atoms from the gas": -0.02}, "gap_eV": {"r²SCAN+rVV10": 4.55, "HSE06-D3(BJ)": 5.68}, "dipole_e_Å": 0.19, "other_bonds_since_the_reactants": "Hf92–F113 formed"}, {"state": "the path's start", "is": "a minimum", "energy_eV": -0.31, "lengths_Å": {"F110–C109": 1.36, "Hf97–F110": 2.62, "O107–C109": 3.12}}, {"state": "the saddle", "is": "a saddle", "energy_eV": 1.57, "lengths_Å": {"F110–C109": 1.88, "Hf97–F110": 2.08, "O107–C109": 2.02}, "imaginary_wavenumber_per_cm": 361, "stiff_vibrations_per_cm": [1319], "bonded_neighbours_Å": {"Hf97": "O107 2.07, O73 2.07, O94 2.10, O76 2.22, O103 2.22, O100 2.29, F110 2.08", "O107": "Hf83 2.00, Hf97 2.07", "C109": "F113 1.30, F111 1.31, F112 1.32", "F110": "Hf97 2.08"}, "bader_charges_e": {"Hf97": 2.76, "O107": -1.16, "C109": 2.39, "F110": -0.63, "sum over the atoms from the gas": -0.19}, "gap_eV": {"r²SCAN+rVV10": 3.05, "HSE06-D3(BJ)": 4.17}, "dipole_e_Å": 0.02}, {"state": "the path's end", "is": "a minimum", "energy_eV": -2.22, "lengths_Å": {"F110–C109": 2.85, "Hf97–F110": 1.92, "O107–C109": 1.32}, "bonded_neighbours_Å": {"Hf97": "F110 1.92, O94 2.11, O76 2.16, O73 2.17, O103 2.17, O100 2.29, O107 2.31", "O107": "C109 1.32, Hf83 2.18, Hf97 2.31", "C109": "O107 1.32, F112 1.33, F113 1.35, F111 1.37", "F110": "Hf97 1.92"}, "bader_charges_e": {"Hf97": 2.77, "O107": -1.3, "C109": 2.53, "F110": -0.71, "sum over the atoms from the gas": -0.2}, "gap_eV": {"r²SCAN+rVV10": 4.55, "HSE06-D3(BJ)": 5.69}, "dipole_e_Å": -0.48}]}, "structures": {"about": "Positions in Å of the reacting groups and the atoms that hold them, with the vacuum along +z. The minima and saddles are r²SCAN+rVV10's. The slab is periodic in its plane, so two bonded atoms may be printed a cell apart.", "the path's start": "O73 0.39 10.07 12.29; O76 -2.38 10.92 12.63; Hf83 2.07 9.14 13.34; O94 0.75 12.50 13.84; Hf97 -0.53 10.83 13.90; O100 -1.74 8.94 14.22; O103 -1.68 12.73 14.31; O107 1.01 9.95 14.78; C109 -0.59 10.15 17.45; F110 -1.13 10.89 16.45; F111 0.62 10.61 17.70; F112 -1.36 10.30 18.51; F113 -0.54 8.89 17.09", "the saddle": "O73 0.40 10.01 12.33; O76 -2.38 10.92 12.65; Hf83 2.10 9.10 13.28; O94 0.74 12.49 13.81; Hf97 -0.58 10.86 13.95; O100 -1.74 8.90 14.20; O103 -1.69 12.76 14.29; O107 1.08 9.95 14.77; C109 0.77 9.85 16.77; F110 -0.66 10.83 16.03; F111 2.03 10.17 16.84; F112 0.26 10.26 17.92; F113 0.48 8.59 16.63", "the path's end": "O73 0.43 9.99 12.39; O76 -2.37 10.94 12.66; Hf83 2.16 9.04 13.19; O94 0.75 12.45 13.88; Hf97 -0.68 10.91 14.01; O100 -1.72 8.87 14.09; O103 -1.70 12.82 14.23; O107 1.12 9.81 14.94; C109 1.11 9.16 16.09; F110 -1.20 10.82 15.85; F111 2.16 8.29 16.19; F112 1.20 9.98 17.14; F113 0.01 8.40 16.27"}, "run_times": ["search for the step's paths with the learned potential PET-MAD and D3(BJ) (113 atoms): 5,252 s on 16 vCPUs (AMD EPYC).", "starts for a second search with the learned potential PET-MAD and D3(BJ) (113 atoms): 279 s on 8 vCPUs (Intel Xeon).", "searches for saddles and their ends with a learned potential, and not DFT (113 atoms): 62 s on one shared H100.", "r²SCAN+rVV10 relaxation, with the learned potential PET-MAD choosing the steps, 9 runs (108 to 113 atoms): 39 to 155 s each on 16 vCPUs (AMD EPYC, AMD EPYC 9755, Intel Xeon 6975P-C).", "r²SCAN+rVV10 single point, with a search for lower electronic states, 12 runs (108 to 113 atoms): 88 to 256 s each on 16 vCPUs (AMD EPYC, AMD EPYC 9755, Intel Xeon 6975P-C).", "r²SCAN+rVV10 relaxation of a molecule in the DFT code, with the learned potential PET-MAD choosing the steps (5 atoms): 15 s on 8 vCPUs (AMD EPYC).", "r²SCAN+rVV10 single point of a molecule in the DFT code, with a search for lower electronic states (5 atoms): 16 s on 8 vCPUs (AMD EPYC).", "r²SCAN+rVV10 search for saddles and their ends in the DFT code, with the learned potential PET-MAD choosing the steps (113 atoms): 1,175 s on 16 vCPUs (AMD EPYC).", "rev-vdW-DF2 single point, with a search for lower electronic states, 2 runs (108 to 113 atoms): 75 to 79 s each on 16 vCPUs (AMD EPYC, Intel Xeon 6975P-C).", "RPBE single point, with a search for lower electronic states, 2 runs (108 to 113 atoms): 67 to 69 s each on 16 vCPUs (Intel Xeon, Intel Xeon 6975P-C).", "HSE06-D3(BJ) single point, with a search for lower electronic states, 2 runs (108 to 113 atoms): 23 to 29 s each on one H100.", "ωB97M-V single point, with a search for lower electronic states (113 atoms): 50 s on one H100.", "rev-vdW-DF2 single point of a molecule in the DFT code, with a search for lower electronic states (5 atoms): 10 s on 8 vCPUs (AMD EPYC).", "RPBE single point of a molecule in the DFT code, with a search for lower electronic states (5 atoms): 5 s on 8 vCPUs (AMD EPYC).", "HSE06-D3(BJ) single point of a molecule in the DFT code, with a search for lower electronic states (5 atoms): 13 s on 8 vCPUs (AMD EPYC).", "ωB97M-V single point of a molecule in the DFT code, with a search for lower electronic states (5 atoms): 56 s on 8 vCPUs (AMD EPYC).", "ωB97M-V single point, with a search for lower electronic states (108 atoms): 41 s on one H200.", "rev-vdW-DF2 single points on 3 structures in the DFT code, with a search for lower electronic states (113 atoms): 208 s on 16 vCPUs (AMD EPYC).", "RPBE single points on 3 structures in the DFT code, with a search for lower electronic states (113 atoms): 181 s on 16 vCPUs (AMD EPYC).", "HSE06-D3(BJ) single points on 3 structures in the DFT code, with a search for lower electronic states (113 atoms): 59 s on one H100.", "ωB97M-V single points on 3 structures in the DFT code, with a search for lower electronic states (113 atoms): 160 s on one H100.", "r²SCAN+rVV10 force constants by finite differences in the DFT code, 4 runs (108 to 113 atoms): 548 to 1,072 s each on 16 vCPUs (AMD EPYC).", "r²SCAN+rVV10 force constants by finite differences in the DFT code (5 atoms): 65 s on 8 vCPUs (AMD EPYC)."]}